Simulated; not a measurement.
{"formula": "Ta6FeAl", "space_group": "Pm-3", "property": "Bader charges", "method": {"name": "r²SCAN, with Bader's analysis of the density", "program": "our DFT code", "known_error": "In our tests on over 100 crystals, our DFT code's and VASP's mean charges of an element differed by 0.01 e in the median, and by about 0.3 e at most, in perchlorates, where our DFT code's match a calculation with all the electrons."}, "notes": ["A Bader charge is not an oxidation state: in a salt it's usually smaller, and in an alloy it also counts how the atoms share the space.", "Our own script averages the atoms' charges, and gives any maximum of the density on a bond between two like atoms of a non-metal or metalloid to those atoms.", "Electrons between the atoms, as in an electride, count as an atom's unless the density has a maximum there.", "The values leave out spin–orbit coupling.", "The remaining notes are on the crystal's structure and ground state.", "r²SCAN puts the magnetic metals Cr, Fe and Co too low in energy beside many of their compounds, so one that has been made can seem unstable, most of all where that element is among its competing phases.", "r²SCAN can give a metal moments that are too large, or that the real one lacks, and can choose the wrong order."], "values": {"mean_charges_e": {"Ta": 0.12, "Fe": -0.82, "Al": 0.07}, "mean_basin_volumes_Å3": {"Ta": 17.7, "Fe": 15.7, "Al": 13.4}}, "structure": {"cell": {"a": 5.13}, "sites": [["Ta", "6f", 0.2463, 0, 0.5], ["Fe", "1a", 0, 0, 0], ["Al", "1b", 0.5, 0.5, 0.5]], "relaxed_in": "r²SCAN", "starting_structure": "a guess, made by putting other elements into a known structure and scaling its cell"}, "ground_state": {"method": "r²SCAN", "program": "our DFT code", "energy_above_hull_meV_per_atom": 66, "magnetic_order": "antiferromagnetic"}, "run_times": {"this_property": ["Our DFT code, r²SCAN single point with Bader charges (16 atoms, 7×7×7 k-mesh, spin-polarised): 22 s on 16 vCPUs (AMD EPYC)."]}}